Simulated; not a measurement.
{"film": "amorphous In–Ga–Zn oxide (In:Ga:Zn = 1:3:2)", "defect": "one added H", "series": "Added H atoms in amorphous In–Ga–Zn oxide (In:Ga:Zn = 1:3:2), from site to site", "method": "Plane-wave PAW DFT in our DFT code, at the one k-point (¼, ¼, ¼) and at the film's own fixed lattice. r²SCAN found the structures, with the middle of a smooth cutoff at 330 eV in the searches and then at 540 eV. HSE06, DD-PBE0 and HISS are single points at those structures, at 510 eV. DD-PBE0 has 1/ε∞ = 0.294 of exact exchange, by the film's calculated ε∞, and HISS is a double range-separated hybrid. An even number of electrons was relaxed without spin, and then tested for a lower magnetic state in r²SCAN, but in the hybrids only at saddles with a narrow gap. \"HSE06, relaxed\" is no single point, but has each structure converged again in HSE06. At each charge DFT relaxed starting structures about the site, and for a full shell that stayed there a learned potential proposed more. The lowest form at the site was taken, which needn't be the lowest in the cell. Where hops were searched, it then settled, step by step, into any lower minimum that it reaches with its electrons kept, either over less than 0.2 eV or, if that minimum is no hop away, by a way no higher than its lowest hop. Values are for the settled form unless they say otherwise. H was searched throughout one sphere, of radius 3.5 Å about an O, so its forms lie at different places. At +1 it's a hydroxyl. At −1 it was searched as H⁻ on metal, and separately as a hydroxyl beside two electrons that metals trap within 4.2 Å of the H, and a level takes the lower of those in each method unless it says otherwise. That second search mostly began by drawing two metals together as the O between them made way. It had no learned potential, hops or settling, so how fast its form arises is unknown, and charge 0 wasn't started from it. A hop moves an O or H by over 1.5 Å to another site, or changes what an H is bonded to. It keeps any trapped electrons at every minimum and saddle on its way, and in r²SCAN has a barrier back of at least 0.15 eV. Its barrier is r²SCAN's highest saddle over the start, with no zero-point energy or correction for images. Where it has several, those within 0.1 eV of that one were tested too, and some lower ones, as where its prefactor is large. Its rate adds the waiting time over any of them that lengthens the wait by a quarter or more in some method. An untested one may still be the slowest. A rate is along that one way, and counts no time in any minimum but the start. A hop's end may fall further. A single hop may be undone, so these aren't the activation energies of diffusion. Climbing-image nudged elastic bands (NEBs) ran towards the likeliest neighbouring minima. A saddle was sought at each hump, and any that converged was relaxed down both sides, until saddles, or NEBs with no hump, joined the two ends, or a few rounds had run. The lowest hops found are given, with each sort of end in turn. Rates are from harmonic transition-state theory with quantum modes and no thermal expansion, times Skodje and Truhlar's tunnelling factor for a parabolic barrier. A prefactor is one saddle's rate divided by exp(−barrier/kT), so it includes the zero-point energy, which the barrier leaves out. Every method's rate has r²SCAN's prefactor, in which any other mode within 15 cm⁻¹ of zero counts as 15. The modes are the whole cell's, at the lower cutoff. Structures and charges are r²SCAN's. In, Ga and Zn count as bonded to O within 2.65, 2.35 and 2.5 Å, and to H within 2.45, 2.2 and 2.25. A bond to O is broken or made if it passes that by 0.15 Å on both sides. Coordinates are in Å from the O, the vacant site, the H or the middle of two H.", "film's_making": "The film is modelled by 8 cubic, periodic and stoichiometric cells of 168 atoms, with no surface and no hydrogen of their own. A learned potential cooled each from a melt, at 10 K/ps from 1,900 to 700 K, at no pressure. r²SCAN relaxed the cells to zero pressure, though a cube keeps a shear stress of about 1 GPa, and aged them: it put a vacancy (neutral, and +2) or a proton at each O, or a hydride beside each metal atom, relaxed, undid that and relaxed again, and kept any form that was over 0.04 eV lower with no O–O or metal–metal bond. A wider search can still find lower ones. A sputtered or ALD film isn't made so, and its structure may differ.", "known_errors": "At 34 sites r²SCAN's search was repeated with twice the effort and another seed. Of their 50 lowest barriers, 37 stayed within 0.05 eV. The rest moved by a median of 24%, and three several-fold, mostly as the defect began in another form. At the full cutoff and with opposite finite differences, 12 hops' r²SCAN prefactors moved by 0.08 of a decade (root mean square; 20%), but the harmonic approximation itself wasn't tested. Converged again in cells eight times as large, in r²SCAN at the lower cutoff, 61 barriers moved by 0.10 eV (root mean square; 12% of their mean), and most where the defect rearranges the film widely. Nine more had saddles whose filled level lay over r²SCAN's conduction edge or within 0.3 eV of it, and at least four of those ionised. Even with their electrons kept at the defect, the nine fell by 25% on average (17% in HSE06 at those structures), and two by over 75%. At the same structures, 31 r²SCAN barriers differed in VASP by 0.05 eV (root mean square; 6%). Against the RPA at the same structures, 36 barriers of defects with H were on average 12% lower in r²SCAN, and 7 to 8% in HSE06 and DD-PBE0, while HISS's scattered by 12%. For 24 of bare vacancies, the root mean square difference was 5% in HSE06 and DD-PBE0, 10% in r²SCAN and 14% in HISS. ", "lab_check": "We found no measurement of single hops in a film, or of H⁻'s, so only H⁺'s long-range diffusion was tested. For H⁺ in crystalline In₂O₃, HSE06's diffusivity at 450 °C was 6 times the measured one, within our bar of 30 times, but its activation energy was 44% (0.21 eV) too high, which misses our bar of 25%. In amorphous InGaZnO₄, HSE06's diffusivity (a geometric mean of eight cells) was off from four measured ones by a factor of 12 (from the logarithms' root mean square), within the bar of 30, being about 12 times too low at 100 °C and 19 times too high at 400. Its activation energy was 54% (0.44 eV) over the slope through those four, which misses the bar of 25%, and the other methods' were 46 to 68% over. The search was widened after the first comparison, in which HSE06 had a factor of 14 and 61%. The four are from one study, by way of a later paper's figure, of films rich in H whose ratio we took to be 1:1:1, and don't lie on one line: deuterium's slope up to 200 °C is 0.89 eV, and H's from 300 °C is 1.29. In crystalline ZnO, where we set no bar as measured slopes disagree, HSE06's diffusivity at 300 °C was about 85 times two measured ones, which traps may lower. Models of films' anneals and transistors' drift that were built on like calculations have missed their tests against measurements.", "cell": {"atoms": "In12 Ga36 Zn24 O96", "side_Å": 12.77, "film's_density_g/cm³": 5.48}, "site": "cell 6, site 100, an O that was chosen at random, apart from its cell's others", "charges": [{"charge": "+1", "start": {"hydrogen_is": "a hydroxyl", "hydrogen": [{"nearest_O_Å": 0.987, "next_O_Å": 1.9, "between_those_O_Å": 2.85, "nearest_O's_metals": "Zn at 2.08 Å (4 O), Zn at 2.08 Å (4 O), In at 2.17 Å (6 O)", "Bader_charge_e": 0.6}]}, "search": "18 relaxations at neighbouring places, 21 NEBs and 27 saddles, after pooling with another search in this cell", "hops": [{"hop": "the proton moves to another O", "saddles_on_the_way": 4, "H_moves_Å": [4.66], "film's_change": {"furthest_move": "O by 0.46 Å"}, "saddle": {"its_unstable_mode_moves_most": "H", "hydrogen": [{"nearest_O_Å": 1.142, "next_O_Å": 1.28, "between_those_O_Å": 2.42, "nearest_O's_metals": "Ga at 1.89 Å (4 O), Ga at 2.04 Å (6 O), Zn at 2.22 Å (4 O)", "Bader_charge_e": 0.61}], "atoms_within_3.5_Å_of_the_moving_H_xyz": "H 0.00 0.00 0.00; O 0.61 -0.45 -0.86; O -0.77 0.48 0.89; Zn -1.22 -1.70 -0.60; Ga -0.55 2.17 0.22; Ga 2.29 -0.82 -0.08; Ga -1.07 -0.66 2.33; Ga 0.58 0.82 -2.45; O -0.99 2.01 -1.57; O -1.10 -2.16 1.29; O 1.08 2.53 0.99; O -2.83 -0.73 -0.90; O 2.63 -0.41 1.69; O 1.57 2.16 -1.69; In 1.64 1.28 2.57; O 0.33 -0.13 3.37; O -0.79 -0.24 -3.40", "imaginary_wavenumber_cm⁻¹": 252}, "end": {"hydrogen_is": "a hydroxyl", "hydrogen": [{"nearest_O_Å": 0.996, "next_O_Å": 1.77, "between_those_O_Å": 2.76, "nearest_O's_metals": "Ga at 1.94 Å (4 O), Ga at 2.17 Å (6 O), Zn at 2.21 Å (4 O)", "Bader_charge_e": 0.59}]}, "end_over_the_start_eV": {"r²SCAN": 0.82, "HSE06": 0.84, "DD-PBE0": 0.85, "HISS": 0.88, "HSE06, relaxed": 0.84}, "barrier_eV": {"r²SCAN": 1.0, "HSE06": 1.07, "DD-PBE0": 1.11, "HISS": 1.19, "HSE06, relaxed": 1.07}, "barrier's_range_across_methods": {"eV": 0.19, "percent_of_their_mean": 17}, "zero-point_change_eV": -0.14, "other_saddles_that_slow_it": [{"over_r²SCAN's_highest_eV": {"r²SCAN": -0.03, "HSE06": -0.04, "DD-PBE0": -0.06, "HISS": -0.11}, "imaginary_wavenumber_cm⁻¹": 438, "zero-point_change_eV": -0.06, "prefactor_THz": {"100 °C": 140.0, "250 °C": 120.0, "400 °C": 110.0}}, {"over_r²SCAN's_highest_eV": {"r²SCAN": -0.13, "HSE06": -0.14, "DD-PBE0": -0.17, "HISS": -0.21}, "imaginary_wavenumber_cm⁻¹": 72, "zero-point_change_eV": -0.04, "prefactor_THz": {"100 °C": 22.0, "250 °C": 21.0, "400 °C": 21.0}}], "rates": {"100 °C": {"prefactor_THz": 750.0, "log10_of_the_rate_per_second": {"r²SCAN": 0.8, "HSE06": 0.0, "DD-PBE0": -0.4, "HISS": -1.3, "HSE06, relaxed": 0.0}, "range_in_decades": 2.1, "H's_rate_over_D's": 1.7}, "250 °C": {"prefactor_THz": 290.0, "log10_of_the_rate_per_second": {"r²SCAN": 4.4, "HSE06": 3.8, "DD-PBE0": 3.5, "HISS": 2.9, "HSE06, relaxed": 3.8}, "range_in_decades": 1.5, "H's_rate_over_D's": 1.5}, "400 °C": {"prefactor_THz": 180.0, "log10_of_the_rate_per_second": {"r²SCAN": 6.3, "HSE06": 5.9, "DD-PBE0": 5.6, "HISS": 5.2, "HSE06, relaxed": 5.9}, "range_in_decades": 1.1, "H's_rate_over_D's": 1.3}}, "notes": ["Its rates, and H's over D's (in r²SCAN), count the other saddles given too, while the barrier and the prefactor beside them are those of r²SCAN's highest alone. A height over it is from single points at both saddles, as the search left them, with spin tested only at a narrow gap. Relaxed HSE06 takes HSE06's."]}, {"hop": "the proton moves to another O", "saddles_on_the_way": 1, "H_moves_Å": [2.03], "film's_change": {"furthest_move": "Zn by 0.67 Å", "move_over_0.5_Å": "1 Zn", "bonds_broken": "1 Zn–O", "bonds_made": "1 In–O and 1 Zn–O"}, "saddle": {"its_unstable_mode_moves_most": "H", "hydrogen": [{"nearest_O_Å": 1.244, "next_O_Å": 1.27, "between_those_O_Å": 2.5, "nearest_O's_metals": "Ga at 1.87 Å (4 O), Ga at 1.92 Å (4 O)", "Bader_charge_e": 0.62}], "atoms_within_3.5_Å_of_the_moving_H_xyz": "H 0.00 0.00 0.00; O 0.85 -0.75 -0.51; O -0.60 0.97 0.57; Zn 1.07 1.05 1.60; Ga 1.42 0.00 -2.13; In -0.58 2.68 -0.74; O 1.25 1.84 -1.82; Ga 1.89 -2.27 0.02; O -2.71 -1.23 -0.41; O 2.71 1.57 0.78; O -1.86 1.64 -2.08; O 0.91 -0.06 3.15; Zn -2.26 1.70 1.72; In -2.46 -1.62 1.58", "imaginary_wavenumber_cm⁻¹": 1243}, "end": {"hydrogen_is": "a hydroxyl", "hydrogen": [{"nearest_O_Å": 0.972, "next_O_Å": 2.56, "between_those_O_Å": 3.52, "nearest_O's_metals": "Ga at 1.92 Å (4 O), Ga at 1.96 Å (4 O)", "Bader_charge_e": 0.6}]}, "end_over_the_start_eV": {"r²SCAN": 0.56, "HSE06": 0.58, "DD-PBE0": 0.58, "HISS": 0.57, "HSE06, relaxed": 0.58}, "barrier_eV": {"r²SCAN": 1.09, "HSE06": 1.13, "DD-PBE0": 1.17, "HISS": 1.23, "HSE06, relaxed": 1.13}, "barrier's_range_across_methods": {"eV": 0.15, "percent_of_their_mean": 13}, "zero-point_change_eV": -0.16, "rates": {"100 °C": {"prefactor_THz": 4200.0, "log10_of_the_rate_per_second": {"r²SCAN": 1.0, "HSE06": 0.3, "DD-PBE0": -0.1, "HISS": -1.0, "HSE06, relaxed": 0.3}, "range_in_decades": 2.0, "H's_rate_over_D's": 7.9}, "250 °C": {"prefactor_THz": 670.0, "log10_of_the_rate_per_second": {"r²SCAN": 4.4, "HSE06": 3.9, "DD-PBE0": 3.6, "HISS": 3.0, "HSE06, relaxed": 3.9}, "range_in_decades": 1.4, "H's_rate_over_D's": 3.7}, "400 °C": {"prefactor_THz": 290.0, "log10_of_the_rate_per_second": {"r²SCAN": 6.3, "HSE06": 6.0, "DD-PBE0": 5.7, "HISS": 5.2, "HSE06, relaxed": 6.0}, "range_in_decades": 1.1, "H's_rate_over_D's": 2.7}}}, {"hop": "the proton moves to another O", "saddles_on_the_way": 2, "H_moves_Å": [3.18], "film's_change": {"furthest_move": "Ga by 0.65 Å", "move_over_0.5_Å": "1 Ga", "bonds_broken": "1 Ga–O and 1 Zn–O", "bonds_made": "1 In–O, 1 Ga–O and 1 Zn–O"}, "saddle": {"its_unstable_mode_moves_most": "H", "hydrogen": [{"nearest_O_Å": 1.188, "next_O_Å": 1.32, "between_those_O_Å": 2.45, "nearest_O's_metals": "Ga at 1.88 Å (4 O), Ga at 2.02 Å (4 O), Zn at 2.11 Å (4 O)", "Bader_charge_e": 0.6}], "atoms_within_3.5_Å_of_the_moving_H_xyz": "H 0.00 0.00 0.00; O 0.80 -0.52 0.71; O -0.46 0.60 -1.08; Zn 1.50 -0.12 -1.24; Ga 1.01 0.83 2.00; Zn -2.14 1.25 -0.23; O 0.87 2.31 0.90; Ga 0.91 -2.52 0.96; O -2.77 -0.35 0.62; O -0.95 -2.58 1.06; In -2.30 -2.13 -0.51; O -0.53 1.44 2.87; O 1.45 -1.45 -2.61; O 2.92 1.12 -1.30; In -0.36 2.08 -2.69", "imaginary_wavenumber_cm⁻¹": 1074}, "end": {"hydrogen_is": "a hydroxyl", "hydrogen": [{"nearest_O_Å": 0.991, "next_O_Å": 1.66, "between_those_O_Å": 2.55, "nearest_O's_metals": "Ga at 1.84 Å (4 O), Zn at 2.03 Å (4 O)", "Bader_charge_e": 0.62}]}, "end_over_the_start_eV": {"r²SCAN": 0.52, "HSE06": 0.54, "DD-PBE0": 0.56, "HISS": 0.57, "HSE06, relaxed": 0.54}, "barrier_eV": {"r²SCAN": 1.21, "HSE06": 1.29, "DD-PBE0": 1.33, "HISS": 1.42, "HSE06, relaxed": 1.3}, "barrier's_range_across_methods": {"eV": 0.21, "percent_of_their_mean": 16}, "zero-point_change_eV": -0.16, "rates": {"100 °C": {"prefactor_THz": 3000.0, "log10_of_the_rate_per_second": {"r²SCAN": -0.9, "HSE06": -2.0, "DD-PBE0": -2.5, "HISS": -3.7, "HSE06, relaxed": -2.0}, "range_in_decades": 2.8, "H's_rate_over_D's": 5.8}, "250 °C": {"prefactor_THz": 660.0, "log10_of_the_rate_per_second": {"r²SCAN": 3.1, "HSE06": 2.4, "DD-PBE0": 2.0, "HISS": 1.2, "HSE06, relaxed": 2.3}, "range_in_decades": 2.0, "H's_rate_over_D's": 3.2}, "400 °C": {"prefactor_THz": 320.0, "log10_of_the_rate_per_second": {"r²SCAN": 5.4, "HSE06": 4.8, "DD-PBE0": 4.6, "HISS": 3.9, "HSE06, relaxed": 4.8}, "range_in_decades": 1.5, "H's_rate_over_D's": 2.5}}}, {"hop": "the proton moves to another O", "saddles_on_the_way": 1, "H_moves_Å": [2.32], "film's_change": {"furthest_move": "Zn by 0.93 Å", "move_over_0.5_Å": "1 Zn", "bonds_broken": "1 Zn–O", "bonds_made": "1 In–O"}, "saddle": {"its_unstable_mode_moves_most": "H", "hydrogen": [{"nearest_O_Å": 1.225, "next_O_Å": 1.28, "between_those_O_Å": 2.5, "nearest_O's_metals": "Zn at 1.99 Å (4 O), In at 2.13 Å (6 O), Zn at 2.26 Å (4 O)", "Bader_charge_e": 0.59}], "atoms_within_3.5_Å_of_the_moving_H_xyz": "H 0.00 0.00 0.00; O 1.17 -0.23 0.30; O -1.17 0.35 -0.35; Zn 0.43 0.08 2.12; In 1.71 1.12 -1.25; In -1.02 -1.17 -1.91; O 0.50 0.03 -2.64; Ga -1.37 2.29 -0.91; O 0.41 2.74 -0.60; O -0.62 -1.49 2.35; O -0.39 -2.84 -0.94; O -0.01 2.04 2.26; Ga -3.07 0.47 0.61; In -0.17 -3.18 1.05; O -3.08 -1.41 0.67; Zn 3.24 -1.10 0.51", "imaginary_wavenumber_cm⁻¹": 1123}, "end": {"hydrogen_is": "a hydroxyl", "hydrogen": [{"nearest_O_Å": 0.972, "next_O_Å": 2.19, "between_those_O_Å": 3.05, "nearest_O's_metals": "Ga at 2.10 Å (5 O), Ga at 2.17 Å (5 O), In at 2.22 Å (5 O)", "Bader_charge_e": 0.57}]}, "end_over_the_start_eV": {"r²SCAN": 0.86, "HSE06": 0.93, "DD-PBE0": 0.96, "HISS": 1.03}, "barrier_eV": {"r²SCAN": 1.36, "HSE06": 1.46, "DD-PBE0": 1.52, "HISS": 1.66, "HSE06, relaxed": 1.46}, "barrier's_range_across_methods": {"eV": 0.3, "percent_of_their_mean": 20}, "zero-point_change_eV": -0.19, "rates": {"100 °C": {"prefactor_THz": 45000.0, "log10_of_the_rate_per_second": {"r²SCAN": -1.7, "HSE06": -3.1, "DD-PBE0": -3.9, "HISS": -5.7, "HSE06, relaxed": -3.1}, "range_in_decades": 4.0, "H's_rate_over_D's": 6.2}, "250 °C": {"prefactor_THz": 8200.0, "log10_of_the_rate_per_second": {"r²SCAN": 2.8, "HSE06": 1.9, "DD-PBE0": 1.3, "HISS": -0.1, "HSE06, relaxed": 1.8}, "range_in_decades": 2.9, "H's_rate_over_D's": 3.3}, "400 °C": {"prefactor_THz": 3700.0, "log10_of_the_rate_per_second": {"r²SCAN": 5.4, "HSE06": 4.6, "DD-PBE0": 4.2, "HISS": 3.1, "HSE06, relaxed": 4.6}, "range_in_decades": 2.2, "H's_rate_over_D's": 2.5}}, "notes": ["At the end, relaxing in HSE06 led to another structure, with a move of 0.7 Å, so that has no value.", "Its prefactor is unusually large, as the modes are much softer at the saddle. The harmonic rate may be too high."]}]}, {"charge": "−1", "start": {"hydrogen_is": "H on metal", "hydrogen": [{"nearest_O_Å": 2.35, "its_metals": "Ga at 1.82 Å (4 O), In at 2.10 Å (5 O)", "Bader_charge_e": -0.52}]}, "search": "22 relaxations at neighbouring places, 18 NEBs and 23 saddles", "ionising": "It can give electrons to the conduction band, as it becomes a hydroxyl. In r²SCAN the lowest such way found has its top 1.04 eV over the start. That is only an upper bound, and has no rate, since the band lies well over its true edge at this k-point.", "hops": [{"hop": "from H on metal to a hydroxyl", "saddles_on_the_way": 2, "H_moves_Å": [2.63], "film's_change": {"furthest_move": "O by 1.34 Å", "move_over_0.5_Å": "2 O, 1 Zn and 1 In", "bonds_broken": "1 In–O and 2 Zn–O", "bonds_made": "1 Ga–O and 1 Zn–O"}, "saddle": {"its_unstable_mode_moves_most": "H", "hydrogen": [{"nearest_O_Å": 1.405, "next_O_Å": 2.98, "between_those_O_Å": 3.14, "nearest_O's_metals": "Zn at 1.97 Å (4 O), Zn at 1.99 Å (4 O), In at 2.08 Å (6 O)", "its_metals": "In at 1.92 Å (4 O)", "Bader_charge_e": 0.02}], "atoms_within_3.5_Å_of_the_moving_H_xyz": "H 0.00 0.00 0.00; O 0.64 1.24 0.16; In -1.00 -1.58 0.43; Zn -0.93 1.69 1.26; Zn 2.45 0.46 0.44; In -2.05 0.47 -1.89; O 2.65 -0.85 -1.05; O -1.65 0.33 2.46; O -2.23 -1.49 -1.39; O -2.24 2.01 -0.38; In 0.80 2.66 -1.36; O -0.45 1.52 -2.68; O 0.21 -2.12 2.38; O 2.28 -0.15 2.29", "imaginary_wavenumber_cm⁻¹": 984}, "end": {"hydrogen_is": "a hydroxyl", "hydrogen": [{"nearest_O_Å": 0.991, "next_O_Å": 2.74, "between_those_O_Å": 3.03, "nearest_O's_metals": "Zn at 2.07 Å (4 O), Zn at 2.09 Å (4 O), In at 2.15 Å (6 O)", "Bader_charge_e": 0.51}], "trapped_electrons": {"of_the_highest_filled_level": "In with 4 O has 24% (and gains 0.89 e)"}}, "end_over_the_start_eV": {"r²SCAN": 0.13, "HSE06": 0.11, "DD-PBE0": 0.18, "HISS": 0.33, "HSE06, relaxed": 0.11}, "barrier_eV": {"r²SCAN": 0.61, "HSE06": 0.63, "DD-PBE0": 0.69, "HISS": 0.77, "HSE06, relaxed": 0.64}, "barrier's_range_across_methods": {"eV": 0.16, "percent_of_their_mean": 24}, "zero-point_change_eV": -0.08, "rates": {"100 °C": {"prefactor_THz": 190.0, "log10_of_the_rate_per_second": {"HSE06": 5.7, "DD-PBE0": 5.0, "HISS": 3.9, "HSE06, relaxed": 5.7}, "range_in_decades": 1.9, "H's_rate_over_D's": 2.6}, "250 °C": {"prefactor_THz": 92.0, "log10_of_the_rate_per_second": {"HSE06": 7.9, "DD-PBE0": 7.3, "HISS": 6.5, "HSE06, relaxed": 7.8}, "range_in_decades": 1.3, "H's_rate_over_D's": 1.9}, "400 °C": {"prefactor_THz": 68.0, "log10_of_the_rate_per_second": {"HSE06": 9.1, "DD-PBE0": 8.7, "HISS": 8.0, "HSE06, relaxed": 9.1}, "range_in_decades": 1.0, "H's_rate_over_D's": 1.6}}, "notes": ["At the saddle, in r²SCAN, the highest filled level lies over the conduction edge or within 0.3 eV of it, so in a larger cell the band may take its electrons."]}, {"hop": "H moves among the metals", "saddles_on_the_way": 4, "at_the_highest": "a rearrangement on the way", "H_moves_Å": [3.35], "film's_change": {"furthest_move": "Ga by 0.30 Å"}, "saddle": {"its_unstable_mode_moves_most": "H", "hydrogen": [{"nearest_O_Å": 2.518, "its_metals": "Zn at 1.76 Å (4 O), In at 2.35 Å (5 O)", "Bader_charge_e": -0.47}], "atoms_within_3.5_Å_of_the_moving_H_xyz": "H 0.00 0.00 0.00; Zn -1.23 -0.94 -0.83; Zn 0.05 1.27 -1.87; In -1.13 0.10 2.05; O -2.43 0.43 0.50; O 2.61 0.80 0.50; O -1.58 0.40 -2.25; O -0.82 -2.03 1.88; O 0.16 -2.26 -1.84; O 2.04 -2.07 0.37; O 0.42 2.77 1.59; O 1.80 0.94 -2.51; In -2.32 2.23 -0.38; Ga 0.86 -2.80 1.54; O -0.57 3.03 -1.23; Ga 2.86 1.58 -1.14", "imaginary_wavenumber_cm⁻¹": 199}, "end": {"hydrogen_is": "H on metal", "hydrogen": [{"nearest_O_Å": 2.393, "its_metals": "Ga at 1.67 Å (4 O), Zn at 1.79 Å (4 O)", "Bader_charge_e": -0.46}]}, "end_over_the_start_eV": {"r²SCAN": 0.43, "HSE06": 0.42, "DD-PBE0": 0.42, "HISS": 0.41, "HSE06, relaxed": 0.4}, "barrier_eV": {"r²SCAN": 0.74, "HSE06": 0.79, "DD-PBE0": 0.81, "HISS": 0.84, "HSE06, relaxed": 0.79}, "barrier's_range_across_methods": {"eV": 0.1, "percent_of_their_mean": 12}, "zero-point_change_eV": -0.05, "other_saddles_that_slow_it": [{"over_r²SCAN's_highest_eV": {"r²SCAN": -0.07, "HSE06": -0.11, "DD-PBE0": -0.12, "HISS": -0.15}, "imaginary_wavenumber_cm⁻¹": 153, "zero-point_change_eV": -0.02, "prefactor_THz": {"100 °C": 14.0, "250 °C": 14.0, "400 °C": 14.0}}, {"over_r²SCAN's_highest_eV": {"r²SCAN": -0.12, "HSE06": -0.15, "DD-PBE0": -0.16, "HISS": -0.19}, "imaginary_wavenumber_cm⁻¹": 56, "zero-point_change_eV": 0.0, "prefactor_THz": {"100 °C": 4.6, "250 °C": 4.8, "400 °C": 5.0}}], "rates": {"100 °C": {"prefactor_THz": 310.0, "log10_of_the_rate_per_second": {"r²SCAN": 3.8, "HSE06": 3.4, "DD-PBE0": 3.2, "HISS": 3.0, "HSE06, relaxed": 3.5}, "range_in_decades": 0.8, "H's_rate_over_D's": 1.1}, "250 °C": {"prefactor_THz": 250.0, "log10_of_the_rate_per_second": {"r²SCAN": 6.3, "HSE06": 6.1, "DD-PBE0": 6.0, "HISS": 5.9, "HSE06, relaxed": 6.2}, "range_in_decades": 0.4, "H's_rate_over_D's": 1.1}, "400 °C": {"prefactor_THz": 230.0, "log10_of_the_rate_per_second": {"r²SCAN": 7.8, "HSE06": 7.6, "DD-PBE0": 7.5, "HISS": 7.5, "HSE06, relaxed": 7.6}, "range_in_decades": 0.3, "H's_rate_over_D's": 1.0}}, "notes": ["Its rates, and H's over D's (in r²SCAN), count the other saddles given too, while the barrier and the prefactor beside them are those of r²SCAN's highest alone. A height over it is from single points at both saddles, as the search left them, with spin tested only at a narrow gap. Relaxed HSE06 takes HSE06's."]}, {"hop": "H moves among the metals", "saddles_on_the_way": 1, "H_moves_Å": [3.86], "film's_change": {"furthest_move": "O by 1.00 Å", "move_over_0.5_Å": "1 O and 1 Zn", "bonds_broken": "1 Zn–O"}, "saddle": {"its_unstable_mode_moves_most": "H", "hydrogen": [{"nearest_O_Å": 2.235, "its_metals": "Zn at 1.77 Å (4 O), In at 2.36 Å (5 O)", "Bader_charge_e": -0.4}], "atoms_within_3.5_Å_of_the_moving_H_xyz": "H 0.00 0.00 0.00; Zn -1.09 1.28 -0.56; O 0.23 0.99 -1.99; O -2.22 -0.08 0.33; O 2.25 -0.49 0.42; In -1.39 -1.74 -0.78; Zn 1.88 0.18 -1.42; Ga 1.75 0.93 1.45; O -0.08 -2.38 0.77; O 0.27 1.58 2.42; O 1.57 2.43 0.35; Ga 1.83 -2.29 0.63; Zn -1.01 -2.17 2.44", "imaginary_wavenumber_cm⁻¹": 535}, "end": {"hydrogen_is": "H on metal", "hydrogen": [{"nearest_O_Å": 2.429, "its_metals": "Ga at 1.72 Å (4 O), Zn at 1.78 Å (3 O)", "Bader_charge_e": -0.47}]}, "end_over_the_start_eV": {"r²SCAN": 0.82, "HSE06": 0.81, "DD-PBE0": 0.82, "HISS": 0.8, "HSE06, relaxed": 0.79}, "barrier_eV": {"r²SCAN": 1.81, "HSE06": 1.87, "DD-PBE0": 1.93, "HISS": 2.06, "HSE06, relaxed": 1.87}, "barrier's_range_across_methods": {"eV": 0.25, "percent_of_their_mean": 13}, "zero-point_change_eV": -0.07, "rates": {"100 °C": {"prefactor_THz": 180.0, "log10_of_the_rate_per_second": {"HSE06": -11.0, "DD-PBE0": -11.8, "HISS": -13.6, "HSE06, relaxed": -11.0}, "range_in_decades": 2.6, "H's_rate_over_D's": 1.7}, "250 °C": {"prefactor_THz": 130.0, "log10_of_the_rate_per_second": {"HSE06": -3.9, "DD-PBE0": -4.4, "HISS": -5.7, "HSE06, relaxed": -3.9}, "range_in_decades": 1.9, "H's_rate_over_D's": 1.5}, "400 °C": {"prefactor_THz": 110.0, "log10_of_the_rate_per_second": {"HSE06": 0.0, "DD-PBE0": -0.4, "HISS": -1.4, "HSE06, relaxed": 0.1}, "range_in_decades": 1.4, "H's_rate_over_D's": 1.4}}, "notes": ["At the saddle, in r²SCAN, the highest filled level lies over the conduction edge or within 0.3 eV of it, so in a larger cell the band may take its electrons."]}]}], "note_on_the_runs": "A run of rough relaxations has up to four, with the time of all and the steps of the longest.", "run_times": ["rough r²SCAN relaxations of a search, in our DFT code, 11 runs (169 atoms): 95 to 738 s each on 8 vCPUs (AMD EPYC, Intel Xeon).", "rough r²SCAN bands, with their saddles and descents, in our DFT code, 39 runs (169 atoms): 150 to 2,562 s each on 8 vCPUs (AMD EPYC, AMD EPYC 9755, Intel Xeon).", "a rough r²SCAN saddle and its descents, in our DFT code, 3 runs (169 atoms): 479 to 955 s each on 4 vCPUs (AMD EPYC 9755, Intel Xeon).", "r²SCAN saddle search and single point, in our DFT code, 8 runs (169 atoms): 212 to 490 s each on 8 vCPUs (AMD EPYC, AMD EPYC 9755).", "single points in HSE06, DD-PBE0, HISS, with the search for lower states, in our DFT code, 4 runs (169 atoms): 47 to 64 s each on one H100.", "HSE06 saddle search and single point, in our DFT code, 3 runs (169 atoms): 28 to 32 s each on one H100.", "r²SCAN relaxation and single point, in our DFT code, 7 runs (169 atoms): 200 to 293 s each on 8 vCPUs (AMD EPYC, AMD EPYC 9755).", "HSE06 relaxation and single point, in our DFT code, 2 runs (169 atoms): 22 to 35 s each on one H100.", "the whole cell's rough r²SCAN force constants, by finite differences, in our DFT code, 7 runs (169 atoms): 176 to 216 s each on one H200.", "the whole cell's rough r²SCAN force constants, by finite differences, in our DFT code, 6 runs (169 atoms): 178 to 221 s each on one H100.", "single points in HSE06, DD-PBE0, HISS, with the search for lower states, in our DFT code, 10 runs (169 atoms): 38 to 101 s each on one H200.", "HSE06 saddle search and single point, in our DFT code, 4 runs (169 atoms): 26 to 42 s each on one H200.", "HSE06 relaxation and single point, in our DFT code, 5 runs (169 atoms): 21 to 32 s each on one H200.", "single points in r²SCAN, HSE06, DD-PBE0, HISS, with the search for lower states, in our DFT code, 6 runs (169 atoms): 43 to 57 s each on one H100."]}